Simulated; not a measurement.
{"formula": "BaTe", "space_group": "Fm-3m", "property": "relaxed structure and ground state", "method": {"name": "r²SCAN+D4", "program": "dft", "in_general": "The crystal is relaxed with density functional theory in a plane-wave PAW code, using r²SCAN+D4, with spin. That is r²SCAN, a meta-GGA functional, with the D4 correction for dispersion forces. DFT starts from a learned potential's guess (PET-MAD or PET-OMat) where that lies near the starting structure, and from the starting structure too where the guess goes far. A few collinear magnetic orders are tried wherever a moment survives, and the relaxation keeps the starting symmetry unless such an order lowers it. All this is at 0 K, for perfectly ordered crystals, without zero-point energy, spin–orbit coupling or a Hubbard U. D4 adds an attraction between pairs of atoms, whose strength goes by their elements, their numbers of neighbours and their estimated charges, and a term for triples. For many elements the pairs' strength can change abruptly with the number of neighbours, which put steps of up to 40 meV per atom in the energies of their measured crystals as we scaled the cells. Such steps turned up with Be, Na, Mg, K, Ca, Cr, Mn, Fe, Co, Ni, Rb, Sr, Tc, Ru, Pd, In, Sn, Cs, Ba, Eu, Re, Os, Tl and Pb, though seldom with some of them. Smaller ones, of up to about 7 meV per atom, also turned up with some of the other elements, most often Mo and W.", "caveats": ["Spin–orbit coupling, which is left out, may narrow this gap. In our tests on 257 tellurides, pooled over methods from PBE and r²SCAN to hybrids and G₀W₀, it took 0.2 eV off the gap in the median, and up to 0.6."]}, "notes": ["The dispersion term of r²SCAN+D4 can change abruptly with an atom's number of neighbours. As we scaled measured crystals' cells, this put steps of up to 10 meV per atom in the energies of some with Ba. We didn't check this crystal or its elements' references for such a step. One could make its cell and energy wrong."], "values": {"volume_Å3_per_atom": 43.55, "density_g_per_cm3": 5.05, "formation_energy_eV_per_atom": -2.121, "band_gap_eV": 1.98, "least_direct_gap_eV": 2.34, "magnetic_order": "none"}, "structure": {"cell": {"a": 7.036}, "sites": [["Ba", "4a", 0, 0, 0], ["Te", "4b", 0.5, 0.5, 0.5]], "relaxed_in": "r²SCAN+D4", "starting_structure": "a measured one from the Crystallography Open Database", "before_relaxation": {"space_group": "Fm-3m", "cell": {"a": 6.986}, "sites": [["Ba", "4a", 0, 0, 0], ["Te", "4b", 0.5, 0.5, 0.5]]}}, "measured": ["Measured at an unlisted temperature: a = 6.986 Å (Wyckoff, Crystal Structures, volume 1, 1963; COD 9008602). The relaxed volume is 2.2% larger."], "notes_on_the_results": {"notes": ["Relaxed BaTe: space group Fm-3m, 2 atoms in the primitive cell, 43.55 Å³ per atom, 5.05 g/cm³", "Neighbours: Ba has 6 Te at 3.52 Å [BaTe₆ octahedron]. Te has 6 Ba at 3.52 Å.", "Formation energy: −2.121 eV per atom, from bcc Ba (space group Im-3m) and trigonal Te (space group P3_121).", "Magnetism: no moments survive from a start with parallel spins.", "Band gap (r²SCAN+D4): 1.98 eV, indirect, from Γ to X. The least direct gap is 2.34 eV, at X. Spin–orbit coupling, which is left out, may narrow this gap. In our tests on 257 tellurides, pooled over methods from PBE and r²SCAN to hybrids and G₀W₀, it took 0.2 eV off the gap in the median, and up to 0.6."]}, "run_times": {"this_calculation": ["r²SCAN+D4 single point (2 atoms, 5×5×5 k-mesh, spin-polarised): 2 s on 4 vCPUs (AMD EPYC).", "r²SCAN+D4 relaxation, 2 runs (2 atoms, 3 steps): 2 s (5×5×5 k-mesh) and 3 s (432 k-points) on 4 vCPUs (AMD EPYC).", "r²SCAN+D4 single point with band energies, 3 runs (2 atoms, 5×5×5 k-mesh): from 1 s (bands at 47 k-points) to 1 s (bands at 6 k-points) on 4 vCPUs (AMD EPYC), summing to 3 s.", "Together these used 40 vCPU-seconds."]}}